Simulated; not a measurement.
{"formula": "Sr2Pb2YCu3O8", "space_group": "Pmna", "property": "electric field gradients and quadrupole couplings", "method": {"name": "r²SCAN+U (U = 3 eV on Cu)", "program": "dft", "known_error": "In our tests on 74 crystals, none a known magnet or with a U, 83 quadrupole couplings lay typically 10% from the measured ones, but small ones can be far off, and in four salts with nearly degenerate d orbitals Fe's Mössbauer splittings were mostly 1.6 to 3 times too large."}, "notes": ["The gradients are for atoms at rest. Vzz is the tensor's principal value of largest size. A coupling is the size of eQVzz/h, for the isotope's tabulated quadrupole moment Q (Stone, IAEA, INDC(NDS)-0833, 2021). A site's number counts its element's sites in the structure's order.", "Spin–orbit coupling is left out, which can move the gradients at and beside Pb. In our tests it moved some heavy elements' by next to nothing, and Bi's in Bi₂Se₃ by over half.", "We haven't compared a gradient at Pb with measurement, so the known error doesn't cover it.", "The gradients are those of the magnetic state, whose order, uneven filling of the orbitals or slight distortion can give a site a gradient or an asymmetry that the structure's symmetry forbids. Where it makes a site's atoms differ, the largest is given. An NQR line leaves out the hyperfine field of that order, which would split it.", "The remaining notes are on the crystal's structure and ground state.", "In our tests on ten oxides and oxychlorides of divalent Cu, the gap in r²SCAN with a U missed measured ones by 0.4 eV on average, and was from 1.0 too narrow to 0.4 too wide.", "r²SCAN+U can choose the wrong magnetic order, or give one to a crystal that really has none.", "Where Cu is beyond divalent, the gap and the moments can be false: r²SCAN with a U gave both to LaCuO₃, whose films are paramagnetic metals (Wang et al., arXiv:2504.07369, 2025)."], "caution": "The crystal's structure or ground state is in some doubt; see the notes after the results.", "values": {"sites": {"Sr": {"Vzz_1e21_V_per_m2": 0.79, "asymmetry": 0.05, "isotope": "87Sr", "quadrupole_coupling_size_MHz": 5.81, "highest_NQR_line_MHz": 0.967}, "Pb": {"Vzz_1e21_V_per_m2": -53.1, "asymmetry": 0.73}, "Y": {"Vzz_1e21_V_per_m2": -2.46, "asymmetry": 0.3}, "Cu1": {"Vzz_1e21_V_per_m2": -12.4, "asymmetry": 0.08, "Vzz_axis": "towards a neighbouring O", "isotope": "63Cu", "quadrupole_coupling_size_MHz": 66.1, "highest_NQR_line_MHz": 33.1}, "Cu2": {"Vzz_1e21_V_per_m2": -10.1, "asymmetry": 0.04, "Vzz_axis": "along b", "isotope": "63Cu", "quadrupole_coupling_size_MHz": 53.5, "highest_NQR_line_MHz": 26.7}, "O1": {"Vzz_1e21_V_per_m2": 9.08, "asymmetry": 0.25, "isotope": "17O", "quadrupole_coupling_size_MHz": 5.62, "highest_NQR_line_MHz": 1.67}, "O2": {"Vzz_1e21_V_per_m2": 9.07, "asymmetry": 0.25, "isotope": "17O", "quadrupole_coupling_size_MHz": 5.61, "highest_NQR_line_MHz": 1.66}, "O3": {"Vzz_1e21_V_per_m2": 5.82, "asymmetry": 0.06, "isotope": "17O", "quadrupole_coupling_size_MHz": 3.61, "highest_NQR_line_MHz": 1.08}, "O4": {"Vzz_1e21_V_per_m2": 2.34, "asymmetry": 0.4, "isotope": "17O", "quadrupole_coupling_size_MHz": 1.45, "highest_NQR_line_MHz": 0.422}}}, "structure": {"cell": {"a": 5.365, "b": 15.778, "c": 5.439}, "sites": [["Sr", "4h", 0, 0.2194, 0.0003], ["Pb", "4h", 0, 0.3867, 0.4903], ["Y", "2a", 0, 0, 0], ["Cu", "2d", 0, 0.5, 0], ["Cu", "4h", 0, 0.105, 0.5004], ["O", "4g", 0.25, 0.0925, 0.25], ["O", "4g", 0.25, 0.9092, 0.25], ["O", "4h", 0, 0.2502, 0.5087], ["O", "4h", 0, 0.3836, 0.067]], "relaxed_in": "r²SCAN+U (U = 3 eV on Cu)", "starting_structure": "a calculated one from the Materials Project"}, "ground_state": {"method": "r²SCAN+U", "program": "dft", "energy_above_hull_meV_per_atom": 8, "magnetic_order": "antiferromagnetic"}, "notes_on_the_results": {"notes": ["By Löwdin's projections, Cu1's d orbitals hold 9.70 electrons, and dxy + dx²−y² − (dxz + dyz)/2 − dz² is +0.23, with z along the axis of Vzz; Cu2's d orbitals hold 9.32 electrons, and dxy + dx²−y² − (dxz + dyz)/2 − dz² is −0.55, with z along the axis of Vzz. These counts move charge from anions to cations, so they compare only between sites with like neighbours, and to about 0.03 electron. A positive imbalance makes Vzz more positive, but uneven p orbitals, which aren't counted, often outweigh it.", "The remaining notes are on the crystal's structure and ground state.", "The electrons with a U may settle in several states, and this is the lowest that a search found in this cell."]}, "run_times": {"this_property": ["r²SCAN+U single point with electric field gradients (32 atoms, 100 k-points, spin-polarised): 2.3 min on 16 vCPUs (AMD EPYC).", "r²SCAN+U single point (32 atoms, 100 k-points, spin-polarised): 2.5 min on 16 vCPUs (AMD EPYC).", "Together these used 76 vCPU-minutes."]}}